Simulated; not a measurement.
{"formula": "Sr3MgO", "space_group": "Pm-3m", "property": "orbital make-up of the electronic states", "method": {"name": "r²SCAN+rVV10, with Löwdin's projections of the states", "program": "our DFT code", "known_error": "In our tests on 61 crystals, our DFT code and VASP agreed within 0.05 eV on a centre and 1 point on a share nine times in ten, but another choice of orbitals often changes a share by 10 to 60% of itself, and typically moves a centre by 0.1 eV, or by 0.3 for an early metal's d and 0.7 for a metal's p."}, "notes": ["Our DFT code projects the states on free atoms' orbitals, made orthogonal by Löwdin's method, and our own script averages over energy, so counts and shares are approximate."], "caution": "Some of these results are doubtful; see the notes after them.", "structure": {"cell": {"a": 5.282}, "sites": [["Sr", "3c", 0, 0.5, 0.5], ["Mg", "1a", 0, 0, 0], ["O", "1b", 0.5, 0.5, 0.5]], "relaxed_in": "r²SCAN+rVV10", "starting_structure": "a calculated one from the Alexandria database"}, "values": {"filled_shells": null, "shares_at_the_fermi_level_percent": null}, "ground_state": {"method": "r²SCAN+rVV10", "program": "our DFT code", "energy_above_hull_meV_per_atom": 68, "magnetic_order": "ferromagnetic", "kind_of_order_is_decided_in_this_method": false}, "notes_on_the_results": {"notes": ["A run for this analysis departs from the ground state's: a moment differs by 0.34 μB. So one of the two isn't converged, or they are in different states. For that reason its figures, which follow, don't count as the crystal's values. Filled states per atom, of the shells that this analysis covers, with their centre, and in brackets their mean energies around the 10% and the 90% mark: O 2p, 5.4 electrons at −4.11 eV (−4.58 to −3.56). Energies are from the Fermi level, and states are counted down to −12 eV. A shell may have gaps between its marks, and a little weight in a distant band can pull either one far out.", "A run for this analysis departs from the ground state's: a moment differs by 0.34 μB. So one of the two isn't converged, or they are in different states. For that reason its figures, which follow, don't count as the crystal's values. States at the Fermi level, per eV and per atom of each element: Sr 4d 0.808 and O 2p 0.015. So the states there are 68% Sr 4d and 32% in other orbitals. The d shell of Sr is wide enough to take in part of its neighbours' states, so its share can be too high. All the states, of both spins, per eV and atom: 0.716 at the Fermi level. Below it they average 0.517 over 0.3 eV and 0.490 over 1.5 eV, and above it 0.913 and 0.485. Within 1.5 eV of the Fermi level, and averaged over about 0.1 eV, that density is highest (0.93) at +0.25 eV, and stays above half of that from −0.18 to +0.42 eV. It is lowest (0.11) at +0.65 eV.", "The remaining notes are on the crystal's structure and ground state.", "The magnetic order is undecided, since the lowest states are too close to rank with confidence. DFT often gives a metal weak moments that the real one lacks, so this one's may not be real."]}, "run_times": {"this_property": ["Our DFT code, r²SCAN+rVV10 single point with density of states, 6 runs (5 atoms, 13×13×13 k-mesh for the density of states, spin-polarised): from 13 s (7×7×7 k-mesh) to 28 s (10×10×10 k-mesh) on 16 vCPUs (AMD EPYC), summing to 2.0 min.", "Of these, the runs added for the analysis of the shells (methods run: r²SCAN+rVV10) used 15 vCPU-minutes.", "Of these, the runs added for the analysis of the Fermi level (methods run: r²SCAN+rVV10) used 17 vCPU-minutes.", "A calculation may also rest on runs that weren't added for it."]}}